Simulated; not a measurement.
{"defect": "S in place of C", "place": "1.2 Å into the 4H-SiC from interface 1, the Si face, (0001), of 4H-SiC under SiO₂", "stack": "SiO₂ on the polar faces of 4H-SiC", "series": ["an impurity on one C site of 4H-SiC (at atom C162) in a stack of SiO₂ on the polar faces of 4H-SiC, by its element"], "model": "The clean cell has 282 atoms and is 11.1 × 11.1 Å in the plane. It repeats 15 Å of 4H-SiC and 11 Å of amorphous SiO₂, with no vacuum. In the plane the 4H-SiC has r²SCAN's lattice constant (a = 3.078 Å). The film is one small, fully bonded network of about 2.2 g/cm³, which stands in for the glass. Interface 1 has 11 Si–O bonds to the film, with one C adatom on three Si. Interface 2 has eight C–Si and three C–O bonds to the film. The cell is one of 48 networks that were annealed by switching bonds under a model of springs, with eight H atoms on chosen sorts of site. The learned potential PET-MAD relaxed the lowest, and r²SCAN chose among eight for a low energy, a clean gap, a small field in the channel and a usual density. The cell was aged until 47 anneals and pushes with PET-MAD proposed nothing that r²SCAN put 0.01 eV lower. r²SCAN then relaxed its atoms and its period. A real interface has many local structures, and this is only one.", "method": "Plane-wave PAW DFT in our DFT code, with waves that fade out about a cutoff of 510 eV and end at 561, the one k-point (¼, ¼, ¼) and 0.01 eV of Gaussian smearing. The meta-GGA r²SCAN and the screened hybrid HSE06 each relaxed all the atoms, at a fixed lattice. The learned potential PET-MAD, which knows no charge, relaxed 54 starts near this site and proposed 10 forms. Rough neutral single points, and then the relaxed states' orbitals, suggested which charges could be stable with the Fermi level between about -1.6 and 4.7 eV on HSE06's scale below. No charge past ±4 was tried, nor past ±2 in a cell that differs from the clean one only by an O atom or an added H. r²SCAN relaxed the likeliest forms, and some that were built by rule, with the charge +2, +1 or 0. In each charge that it held, it also relaxed any new form among the lowest two that another learned potential found from those forms and 32 or more distortions. That search had two rounds, whose starts and forms are counted together, repeats included. The second had more and other distortions, and handed up to twice as many forms to r²SCAN. HSE06 relaxed the lowest of them and further starts, with the charge +2, +1 or 0. Each charge's lowest state was then solved again, in every functional, with a free spin and a search for lower electronic states. A charge counts only if it stays at the defect. Its periodic images are removed by this study's own solution of Komsa and Pasquarello's model, with a Gaussian charge and a fitted dipole between layers of calculated permittivity, lined up at the far atoms. As a check, HSE06 relaxed each state again in a cell of twice the area, without that search. A layer's band edges are calculated apart, in the same functional on a k-mesh, and lined up by the potential at its inner atoms. They are the bulk material's, and lack a thin layer's confinement, though a monolayer's are those of the lone sheet. A crystal's have r²SCAN's shift from spin–orbit coupling, which nothing else has, and a glass's lie in the tails of its bands. No energy has vibrations or temperature.", "known_errors": "Against 10 measured levels of dangling bonds at Si and SiC under SiO₂, HSE06 was 0.58 eV off on average (28% of the gap). That failed our check, as it did no better between like cases than predicting no change. On Si its +1/0 levels were on average 0.31 eV too low (28%), and its 0/−1 levels 0.13 eV too high (12%). On SiC those of a C adatom over a second-layer C, which may not be the measured centre, were 2.01 eV too high (62%). On the hollow site, which was tried afterwards, its +1/0 level was 0.43 eV too low (13%), and its 0/−1 level 0.92 eV too high (28%). Against 46 measured levels of main-group defects in bulk crystals, placed in the middle of such stacks' channels, HSE06 gave a value for 43, and was 0.13 eV off on average (7% of the gap). That missed our marks, but beat predicting no change between like cases. Against 24 measured levels of transition metals placed likewise, HSE06 was 0.18 eV off on average (13% of the gap). That passed our check. Against 9 measured levels in insulators, which are less surely assigned, HSE06 gave a value for 7, and was 0.54 eV off on average (8% of the insulator's calculated gap), mostly too low. That missed our marks, but beat predicting no change between like cases. Against 36 measured valence offsets at insulators, HSE06 was 0.73 eV off on average (36% of their size), mostly too low. That missed our marks, but beat predicting no change between like cases. HSE06's isotropic hyperfine couplings were a median of 22% from 9 measured ones. That missed our marks, but beat predicting no change between like cases. This stack's HSE06 barrier for holes from 4H-SiC into amorphous SiO₂, at its (0001) face, is 0.64 eV (23%) under the median of 4 laboratories' measurements, which span 1.1 eV. This stack's HSE06 barrier for electrons from the valence edge of 4H-SiC into amorphous SiO₂, at its (0001) face, is 0.72 eV (12%) under one laboratory's measurement. A 4×4 k-mesh moved r²SCAN's formation energies of seven defects by up to 0.03 eV (about 1%) in a stack on Si that is 12 Å wide, and a Si vacancy's by 0.18 eV (about 5%) in one of 11 Å. The search for forms had one round unless the method says two, and it can miss a lower one, above all in a glass. After one round, a harder search put some charge over 0.1 eV lower in r²SCAN in 18 of 70 random defects, by 0.55 eV on average (19% of those formation energies) and up to 1.3. After two, a third round did so in 8 of 50 others, by 0.47 eV on average (23% of those formation energies) and up to 1.0. A state with fewer than two unpaired electrons had our DFT code's light search for lower electronic states, and its standard one lowered none of 180 such states. In 139 defects, VASP's r²SCAN levels on the same structures differed by 0.02 eV on average (0.8% of the first layer's HSE06 gap).", "conventions": "Edges, levels and orbitals count from each functional's own valence edge of 4H-SiC, where that layer comes nearest to the defect. A formation energy has the Fermi level there, and exchanges atoms with orthorhombic S₈ and graphite. A solid element has its r²SCAN structure, a dense k-mesh, and no spin unless it's Cr, Mn, Fe, Co or Ni. Atoms keep their numbers in the clean stack. The near atoms' places count from the defect's centre, with z across the layers. Each is at its periodic image nearest that, so a bond may cross the cell's edge. An IAO charge is an atom's charge in our DFT code's intrinsic atomic orbitals. A distortion includes any shift of whole layers against each other, which so small a cell can exaggerate.", "the_site_in_the_clean_stack_in_HSE06": {"atoms": [{"atom": "C162", "bonds_angstrom": ["Si 1.882", "Si 1.891", "Si 1.922", "Si 1.931"], "bond_angles_degrees": [106.9, 107.0, 109.6, 110.1, 110.4, 112.5], "iao_charge": -1.08}]}, "band_edges_eV": {"HSE06": {"4H-SiC": {"valence": 0.0, "conduction": 3.13}, "amorphous SiO₂": {"valence": -2.17, "conduction": 5.3}}, "HISS": {"4H-SiC": {"valence": 0.0, "conduction": 3.67}, "amorphous SiO₂": {"valence": -2.54, "conduction": 6.0}}, "TASK": {"4H-SiC": {"valence": 0.0, "conduction": 2.96}, "amorphous SiO₂": {"valence": -2.01, "conduction": 6.49}}, "r²SCAN": {"4H-SiC": {"valence": 0.0, "conduction": 2.6}, "amorphous SiO₂": {"valence": -1.75, "conduction": 4.61}}, "G₀W₀ from HSE06, in the bulk crystal, on HSE06's scale, with no like correction to the defect's levels": {"known_error": "G₀W₀'s edges aren't shown to be better than the hybrids'. It has no vertex terms or vibrations, its gap of Si is 1.41 eV, or 26% over the 1.12 measured at room temperature, and a start from r²SCAN made seven crystals' gaps 6 to 15% narrower.", "4H-SiC": {"valence": -0.68, "conduction": 3.01}}}, "lowest held charges as the Fermi level rises through the gap of 4H-SiC": {"HSE06": ["+2", "0"], "HISS": ["+2", "+1", "0"], "TASK": ["+2", "0"], "r²SCAN": ["+2", "+1", "0"]}, "charge_transition_levels": [{"charges": "+2/+1", "eV": {"HSE06": 2.56, "HISS": 2.95, "TASK": 2.36, "r²SCAN": 2.08}, "against 4H-SiC": {"in the gap": ["HSE06", "HISS", "TASK", "r²SCAN"]}, "in_HSE06": {"both_charges_can_be_the_lowest": false, "mass_weighted_distortion_angstrom_root_u": 2.6, "from the edges of 4H-SiC, eV": {"over_valence": 2.56, "under_conduction": 0.57}, "from the edges of amorphous SiO₂, eV": {"over_valence": 4.73, "under_conduction": 2.74}, "at the fixed atoms of charge +1": {"vertical_level_eV": 1.23, "relaxation_energy_eV": 1.34}, "eV in a cell of twice the area": 2.55}}, {"charges": "+2/0", "eV": {"HSE06": 2.56, "HISS": 2.98, "TASK": 2.33, "r²SCAN": 2.12}, "against 4H-SiC": {"in the gap": ["HSE06", "HISS", "TASK", "r²SCAN"]}, "in_HSE06": {"both_charges_can_be_the_lowest": true, "mass_weighted_distortion_angstrom_root_u": 4.8, "note": "The two charges differ in their bonds, so the distortion and any relaxation energy include that rebonding, which may have a barrier.", "from the edges of 4H-SiC, eV": {"over_valence": 2.56, "under_conduction": 0.58}, "from the edges of amorphous SiO₂, eV": {"over_valence": 4.72, "under_conduction": 2.75}, "eV in a cell of twice the area": 2.55}}, {"charges": "+1/0", "eV": {"HSE06": 2.55, "HISS": 3.0, "TASK": 2.3, "r²SCAN": 2.15}, "against 4H-SiC": {"in the gap": ["HSE06", "HISS", "TASK", "r²SCAN"]}, "in_HSE06": {"both_charges_can_be_the_lowest": false, "mass_weighted_distortion_angstrom_root_u": 2.4, "note": "The two charges differ in their bonds, so the distortion and any relaxation energy include that rebonding, which may have a barrier.", "from the edges of 4H-SiC, eV": {"over_valence": 2.55, "under_conduction": 0.58}, "from the edges of amorphous SiO₂, eV": {"over_valence": 4.72, "under_conduction": 2.75}, "at the fixed atoms of charge 0": {"vertical_level_eV": 1.62, "relaxation_energy_eV": 0.93}, "eV in a cell of twice the area": 2.55}}], "U = E(q+1) + E(q−1) − 2E(q), in eV, by q": {"+1": {"HSE06": -0.01, "HISS": 0.04, "TASK": -0.07, "r²SCAN": 0.07}}, "charge_states": [{"charge": "+2", "formation_energy_eV": {"HSE06": -1.53, "HISS": -2.26, "r²SCAN": -0.67}, "in_HSE06": {"net_spin_moment_mu_B": 0, "atoms": [{"atom": "S283", "bonds_angstrom": {"Si167": 2.194, "Si169": 2.214, "Si174": 2.258, "Si147": 2.278}, "bond_angles_degrees": [105.1, 105.9, 109.0, 110.4, 112.0, 113.9], "iao_charge": -0.12}], "new_bonds_angstrom": {"Si147–S283": 2.28, "Si167–S283": 2.19, "Si169–S283": 2.21, "Si174–S283": 2.26}, "largest_move_of_a_host_atom_angstrom": {"within 5 Å": 0.35, "beyond": 0.12}, "included_correction_for_periodic_images_eV": 0.36, "near_atoms_angstrom": {"S283": [-0.1, -0.02, -0.02], "Si169": [1.93, 0.62, 0.6], "Si167": [-1.59, 1.47, 0.57], "Si174": [-0.65, -2.1, 0.67], "Si147": [-0.1, 0.02, -2.3], "O253": [1.59, 0.56, 2.15], "O238": [-1.67, 1.23, 2.17], "C164": [2.94, -0.72, -0.15], "C161": [0.81, -2.97, -0.05], "C157": [2.1, 2.31, -0.1], "C132": [1.21, -1.22, -2.67], "C156": [-2.27, -2.22, -0.18], "C125": [0.34, 1.78, -2.63], "C151": [-3.1, 0.8, -0.21], "C154": [-0.97, 3.08, -0.02], "O241": [-0.85, -2.19, 2.25], "C131": [-1.82, -0.47, -2.69]}}, "change of HSE06's formation energy in a cell of twice the area, eV": 0.02}, {"charge": "+1", "formation_energy_eV": {"HSE06": 1.03, "HISS": 0.7, "r²SCAN": 1.41}, "in_HSE06": {"net_spin_moment_mu_B": 1, "atoms": [{"atom": "S283", "bonds_angstrom": {"Si167": 2.168, "Si174": 2.224, "Si147": 2.232, "Si169": 2.514}, "bond_angles_degrees": [103.4, 107.1, 109.8, 109.9, 111.0, 114.9], "iao_charge": -0.17}, {"atom": "Si169", "bonds_angstrom": {"O253": 1.627, "C157": 1.85, "C164": 1.879, "S283": 2.514}, "bond_angles_degrees": [77.2, 87.7, 91.8, 117.7, 118.9, 121.5], "iao_charge": 1.03, "iao_charge_in_the_clean_stack": 1.29}], "new_bonds_angstrom": {"Si147–S283": 2.23, "Si167–S283": 2.17, "Si169–S283": 2.51, "Si174–S283": 2.22}, "largest_move_of_a_host_atom_angstrom": {"within 5 Å": 0.72, "beyond": 0.11}, "hirshfeld_spins": {"Si169": 0.34, "Si175": 0.08, "Si180": 0.08, "C157": 0.06}, "hyperfine_couplings_MHz": [{"atom": "Si169", "isotope": "Si-29", "isotropic": -306.3, "principal_values": [-402.7, -258.4, -257.9]}, {"atom": "C157", "isotope": "C-13", "isotropic": 68.8, "principal_values": [64.7, 65.2, 76.5]}, {"atom": "C164", "isotope": "C-13", "isotropic": 46.1, "principal_values": [42.6, 42.9, 52.8]}, {"atom": "O253", "isotope": "O-17", "isotropic": -24.6, "principal_values": [-38.6, -17.9, -17.3]}], "localised_orbitals": [{"eV": 1.55, "spin": "up", "filling": 1.0, "share_on_the_near_atoms": 0.56, "largest_shares": {"Si169": 0.33, "C157": 0.07, "C164": 0.06, "Si175": 0.06}}], "included_correction_for_periodic_images_eV": 0.08, "near_atoms_angstrom": {"S283": [-0.03, 0.0, -0.01], "Si167": [-1.55, 1.43, 0.56], "Si174": [-0.63, -2.04, 0.65], "Si147": [-0.09, 0.02, -2.24], "Si169": [2.24, 0.74, 0.78], "O253": [1.42, 0.55, 2.18], "O238": [-1.67, 1.24, 2.16], "C164": [2.96, -0.73, -0.14], "C161": [0.81, -2.96, -0.06], "C157": [2.1, 2.34, -0.13], "C156": [-2.25, -2.22, -0.18], "C132": [1.21, -1.21, -2.67], "C125": [0.34, 1.77, -2.64], "C151": [-3.09, 0.79, -0.22], "C154": [-0.97, 3.07, -0.03], "O241": [-0.84, -2.17, 2.24], "C131": [-1.81, -0.47, -2.69]}}, "change of HSE06's formation energy in a cell of twice the area, eV": 0.01, "higher_forms_without_the_electronic_search": {"r²SCAN": [{"eV_higher": 0.13, "net_spin_moment_mu_B": 1, "new_bonds_angstrom": {"Si147–S283": 2.24, "Si167–S283": 2.17, "Si169–S283": 2.19, "Si174–S283": 2.51}}]}}, {"charge": "0", "formation_energy_eV": {"HSE06": 3.58, "HISS": 3.69, "r²SCAN": 3.56}, "in_HSE06": {"net_spin_moment_mu_B": 0, "atoms": [{"atom": "S283", "bonds_angstrom": {"Si167": 2.155, "Si174": 2.202, "Si147": 2.212}, "bond_angles_degrees": [102.5, 106.3, 109.2], "iao_charge": -0.18}], "new_bonds_angstrom": {"Si147–S283": 2.21, "Si167–S283": 2.16, "Si174–S283": 2.2}, "largest_move_of_a_host_atom_angstrom": {"within 5 Å": 1.04, "beyond": 0.21}, "localised_orbitals": [{"eV": 1.84, "spin": "both", "filling": 1.0, "share_on_the_near_atoms": 0.51, "largest_shares": {"Si169": 0.3, "Si175": 0.1, "C157": 0.08, "C159": 0.07}}], "included_correction_for_periodic_images_eV": 0.0, "near_atoms_angstrom": {"S283": [0.0, 0.0, 0.0], "Si167": [-1.53, 1.42, 0.54], "Si174": [-0.62, -2.02, 0.63], "Si147": [-0.09, 0.02, -2.21], "O253": [1.39, 0.6, 2.18], "Si169": [2.46, 0.91, 0.95], "O238": [-1.67, 1.25, 2.15], "C164": [2.97, -0.68, -0.11], "C161": [0.83, -2.95, -0.05], "C157": [2.06, 2.36, -0.18], "C132": [1.21, -1.21, -2.66], "C156": [-2.25, -2.23, -0.19], "C151": [-3.07, 0.78, -0.22], "C125": [0.33, 1.76, -2.66], "C154": [-0.97, 3.07, -0.04], "O241": [-0.83, -2.17, 2.23], "C131": [-1.81, -0.47, -2.7]}}, "change of HSE06's formation energy in a cell of twice the area, eV": 0.0, "higher_forms_without_the_electronic_search": {"r²SCAN": [{"eV_higher": 0.51, "net_spin_moment_mu_B": 0, "new_bonds_angstrom": {"Si147–S283": 2.22, "Si167–Si168": 2.34, "Si169–S283": 2.18, "Si174–S283": 2.21}}, {"eV_higher": 0.59, "net_spin_moment_mu_B": 0, "new_bonds_angstrom": {"Si147–S283": 2.12, "Si167–S283": 2.16, "Si169–S283": 2.16, "Si174–S283": 2.4}}]}}], "to_add_to_HSE06's_formation_energies_eV": {"with C from 4H-SiC that is in equilibrium with the element Si": -0.55}, "agreement_of_the_functionals": {"formation_energies_of_one_sign": "3 of 3"}, "levels_in_a_second_code_eV": {"about": "Single points in VASP 6.6.1, at 600 eV in r²SCAN and 450 eV in HSE06, on the same structures, in the lowest of the spins tried and with no test of where the charge lies, with the same correction, and lined up with our DFT code's band edges by the middle of the clean cell's gap.", "r²SCAN": {"+2/+1": 2.07, "+1/0": 2.14}}, "run_times": ["r²SCAN relaxation in our DFT code (282 atoms): 48 s on 16 vCPUs (AMD EPYC).", "search of the defect's forms with the learned potential PET-MAD, 2 runs (282 atoms): 351 to 541 s each on 16 vCPUs (AMD EPYC).", "r²SCAN single point with a search for lower states in our DFT code (282 atoms): 100 s on 16 vCPUs (AMD EPYC).", "r²SCAN rough single points on the proposed forms in our DFT code, 2 runs (282 atoms): 33 to 115 s each on 16 vCPUs (AMD EPYC 9755).", "r²SCAN relaxation in our DFT code, 10 runs (282 atoms): 10 to 17 s each on one H100.", "relaxations with a learned potential, and not DFT, 6 runs (282 atoms): 6 to 13 s each on one shared H100.", "r²SCAN single point with a search for lower states in our DFT code, 3 runs (282 atoms): 11 to 14 s each on one H100.", "HSE06 relaxation in our DFT code (282 atoms): 221 s on 16 vCPUs (AMD EPYC).", "HSE06 single point with a search for lower states in our DFT code (282 atoms): 29 s on one H200.", "HSE06 relaxation in our DFT code, 6 runs (282 to 564 atoms): 15 to 57 s each on one H100.", "HSE06 single point with a search for lower states in our DFT code, 5 runs (282 atoms): 31 to 48 s each on one H100.", "HISS single point with a search for lower states in our DFT code, 3 runs (282 atoms): 46 to 63 s each on one H100.", "HISS single point with a search for lower states in our DFT code (282 atoms): 53 s on one H200.", "TASK single point with a search for lower states in our DFT code, 3 runs (282 atoms): 11 to 14 s each on one H100.", "TASK single point with a search for lower states in our DFT code (282 atoms): 84 s on 16 vCPUs (AMD EPYC).", "HSE06 relaxation in our DFT code (564 atoms): 32 s on one H200."]}